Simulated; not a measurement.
{"formula": "La4SiO8", "space_group": "Pnma", "property": "point defect", "of": {"defect": "P on Si's site"}, "method": {"name": "HSE06 supercell at one k-point, with the atoms held where r²SCAN left them after a search in PBEsol, and corrected for its size", "program": "VASP 6.6.1, with our DFT code for the band gap and the permittivities, and pydefect 0.10.1 for the correction"}, "notes": ["Charges from +1 to −1 were calculated, in a supercell of 104 atoms whose images lie 9.6 Å apart. There, at one mean-value k-point, away from Γ, VASP relaxed twelve defect structures with PBEsol, and then, with r²SCAN, the best at each charge that the defect held. A relaxation stops, often at its first step in the second functional, once it is predicted to gain under 4 meV more in the first or 8 meV in the second, and that gain is counted. One that runs out of steps may have up to 50 meV left. The size correction (after Kumagai and Oba) uses a static permittivity of 15.2 to 19.7 by axis.", "Only the nearest neighbours are listed, so longer bonds may be left out.", "The remaining notes are on the crystal's structure and ground state.", "The gap in r²SCAN is typically 20 to 30% too narrow, by our tests."], "caution": "Some of these results are doubtful; see the notes after them.", "values": {"host_band_gap_eV": 5.7, "stable_charges": [1, -1], "transition_levels": [{"charges": "+1/-1", "above_valence_band_eV": 4.48, "below_conduction_band_eV": 1.22}]}, "structure": {"cell": {"a": 18.127, "b": 7.642, "c": 5.795}, "sites": [["La", "4c", 0.0095, 0.25, 0.0124], ["La", "4c", 0.2185, 0.25, 0.0275], ["La", "8d", 0.1053, 0.0085, 0.514], ["Si", "4c", 0.3082, 0.25, 0.4927], ["O", "4c", 0.1166, 0.25, 0.2592], ["O", "4c", 0.1246, 0.25, 0.7688], ["O", "4c", 0.3386, 0.25, 0.7605], ["O", "4c", 0.3764, 0.25, 0.3014], ["O", "8d", 0.0043, 0.5148, 0.26], ["O", "8d", 0.2409, 0.5747, 0.9328]], "relaxed_in": "r²SCAN", "starting_structure": "a guess, made by putting other elements into another crystal's structure, and relaxing or resizing it with learned potentials"}, "ground_state": {"method": "r²SCAN", "program": "our DFT code", "energy_above_hull_meV_per_atom": 0, "magnetic_order": "none"}, "notes_on_the_results": {"notes": ["VASP then ran HSE06 on four of the defect's structures and on the perfect cell, with the atoms held. Those are the states that were stable in r²SCAN or might become so, and the hybrid hasn't tested any other charge. The valence-band top is the perfect cell's highest level, moved by r²SCAN's step from its k-point to the true top, and the gap of 5.7 eV is HSE06's by our DFT code.", "As the Fermi level rises through the gap, the defect's charge goes from +1 to −1. (+1/−1) lies 4.48 eV above the valence-band top and 1.22 eV below the conduction-band bottom. It takes more than one electron at once (negative U), and there the charge 0 lies 0.54 eV higher.", "Counting from the valence-band top, the study from r²SCAN's energies, in the same gap, has (+1/−1) at 4.31 eV.", "At a charge of +1, it has 4 O at 1.55 Å, where Si had 4 O at 1.65 Å. At a charge of −1, it has 3 O at 1.58 to 1.62 Å, where Si had 4 O at 1.65 Å (of which 1 O is now 3.32 Å away), and lies 1.0 Å off the site, and one O atom has moved 0.7 Å away from the defect's site.", "Much of the conduction-band bottom lies on La, whose 4f levels r²SCAN misplaces, so the defect's levels are less sure than usual.", "HSE06 often makes so wide a gap too narrow, by a few tenths of an eV or, in the widest, by over 2 eV, so levels may lie further from one edge or both than is given, and one just inside the true gap may be missed."], "on_the_method": {"known_error": "Twenty donors' levels were 0.13 eV from measured ones on average, but the eight deeper than 0.1 eV were 0.3 off and the worst 1.2."}}, "run_times": {"this_property": ["Our DFT code, r²SCAN single point (52 atoms, 12 k-points): 14 s on 4 vCPUs (AMD EPYC).", "Our DFT code, HSE06 single point with band energies (52 atoms, 8 k-points, bands at 2 k-points): 5.4 min on 32 vCPUs (AMD EPYC).", "Our DFT code, r²SCAN single point with band energies (52 atoms, 30 k-points, bands at 4 k-points): 11 s on 16 vCPUs (AMD EPYC).", "Our DFT code, r²SCAN DFPT Γ-point phonons, permittivity and Born charges with their ground state (52 atoms, 12 k-points, further k-points of its own for the field's response): 3.9 min on 16 vCPUs (Intel Xeon).", "pydefect, finite-size charge corrections, 21 runs: 2 to 9 s each on 4 vCPUs, summing to 70 s.", "Its runs, timed or not, include those on the perfect crystal, and the semilocal search for the defect's structures."]}}